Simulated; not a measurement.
{"series": "A molecule breaks one of a surface atom's bonds (the etchant: HF; the proton's relay: none; the surface: Si(100)-(2×1), with one H on each dimer atom; the site: 1; the bond: to *SiH (a dimer bond); the atom's end groups: F; the atom's bonds to the solid: 3)", "what_changes": "the O atoms in its back bonds", "about": "These values are gathered from the members' own records, and the series may have further members that aren't given here. A pair of members is compared in the methods that have both. The methods disagree on it if two put it in opposite orders, each by more than any stated margin, and it's otherwise too close to tell if one is within that margin. Signs are counted likewise. A percentage is null where the mean size is within the margin. Agreement between methods doesn't show that they're right.", "quantities": [{"quantity": "the barrier from the lowest earlier minimum on the surface to the saddle, in eV", "methods_and_checks": ["Plane-wave PAW DFT on slabs in the DFT code, with no zero-point terms. A learned potential proposed the structures, r²SCAN+rVV10 converged them, and any other method is a single point on those. Where 17 saddles from the same search were set against experiments, mostly for small molecules on silicon and metals, r²SCAN+rVV10's energy from the gas was off by 0.38 eV on average (70% of their mean size), and too low in 16. Against seven measured activation energies of eliminations from silanes, halodisilanes and germanes in the gas, r²SCAN+rVV10 with zero-point terms was off by 0.18 eV on average (8%), and missed our mark on the changes between like reactions (0.28 eV off, or about 100% of their mean size). On those molecules ωB97M-V (7%) and CCSD(T) (5%) met our marks. The highest step of one atom's removal didn't predict the measured activation energies of eight whole etches of Si and SiO₂, and missed our mark. Three of those, all by halogens or their atoms, had a stage for which no path to a stable product was found, and the other five were off by 0.8 eV on average (about 80%). RPBE has no dispersion term, so can put a state that dispersion binds, as it does a large adsorbed molecule, far too high. The methods' agreement is therefore also counted without it. A value “on a cluster” is a hybrid's on the slab, corrected to the named method on a cluster that is cut from it, and so isn't independent of that hybrid's."], "members": [{"member": "0", "note": "Its own record lists a doubt.", "r²SCAN+rVV10": 1.46, "CCSD(T) on a cluster": 1.74, "HSE06-D3(BJ)": 1.55, "rev-vdW-DF2": 1.4, "RPBE": 1.48, "ωB97M-V": 1.61}, {"member": "1", "note": "Its own record lists a doubt.", "r²SCAN+rVV10": 1.48, "CCSD(T) on a cluster": 1.81, "HSE06-D3(BJ)": 1.59, "rev-vdW-DF2": 1.42, "RPBE": 1.46, "ωB97M-V": 1.67}, {"member": "2", "note": "Its own record lists a doubt.", "r²SCAN+rVV10": 1.64, "CCSD(T) on a cluster": 2.03, "HSE06-D3(BJ)": 1.84, "rev-vdW-DF2": 1.63, "RPBE": 1.69, "ωB97M-V": 1.88}], "agreement": {"margin": 0.03, "all methods but CCSD(T) on a cluster and RPBE": {"on_each_member's_sign": {"agree": 3, "disagree": 0}, "on_each_pair's_order": {"agree": 2, "disagree": 0, "too_close_to_tell": 1}}, "all methods": {"on_each_member's_sign": {"agree": 3, "disagree": 0}, "on_each_pair's_order": {"agree": 2, "disagree": 0, "too_close_to_tell": 1}}, "HSE06-D3(BJ) against r²SCAN+rVV10": {"on_each_member's_sign": {"agree": 3, "disagree": 0}, "on_each_pair's_order": {"agree": 2, "disagree": 0, "too_close_to_tell": 1}, "mean_difference": 0.133, "mean_absolute_difference_as_percent_of_the_mean_size": 8.7, "mean_absolute_difference_in_changes_between_members_as_percent_of_their_mean_size": 61.1}, "rev-vdW-DF2 against r²SCAN+rVV10": {"on_each_member's_sign": {"agree": 3, "disagree": 0}, "on_each_pair's_order": {"agree": 2, "disagree": 0, "too_close_to_tell": 1}, "mean_difference": -0.0433, "mean_absolute_difference_as_percent_of_the_mean_size": 2.8, "mean_absolute_difference_in_changes_between_members_as_percent_of_their_mean_size": 27.8}, "ωB97M-V against r²SCAN+rVV10": {"on_each_member's_sign": {"agree": 3, "disagree": 0}, "on_each_pair's_order": {"agree": 2, "disagree": 0, "too_close_to_tell": 1}, "mean_difference": 0.193, "mean_absolute_difference_as_percent_of_the_mean_size": 12.7, "mean_absolute_difference_in_changes_between_members_as_percent_of_their_mean_size": 50.0}, "CCSD(T) on a cluster against r²SCAN+rVV10": {"on_each_member's_sign": {"agree": 3, "disagree": 0}, "on_each_pair's_order": {"agree": 2, "disagree": 0, "too_close_to_tell": 1}, "mean_difference": 0.333, "mean_absolute_difference_as_percent_of_the_mean_size": 21.8, "mean_absolute_difference_in_changes_between_members_as_percent_of_their_mean_size": 61.1}, "RPBE against r²SCAN+rVV10": {"on_each_member's_sign": {"agree": 3, "disagree": 0}, "on_each_pair's_order": {"agree": 2, "disagree": 0, "too_close_to_tell": 1}, "mean_difference": 0.0167, "mean_absolute_difference_as_percent_of_the_mean_size": 2.0, "mean_absolute_difference_in_changes_between_members_as_percent_of_their_mean_size": 38.9}}}, {"quantity": "the largest rise on the whole way from the reactants to the products, any desorption included, in eV", "methods_and_checks": ["Plane-wave PAW DFT on slabs in the DFT code, with no zero-point terms. A learned potential proposed the structures, r²SCAN+rVV10 converged them, and any other method is a single point on those. Where 17 saddles from the same search were set against experiments, mostly for small molecules on silicon and metals, r²SCAN+rVV10's energy from the gas was off by 0.38 eV on average (70% of their mean size), and too low in 16. Against seven measured activation energies of eliminations from silanes, halodisilanes and germanes in the gas, r²SCAN+rVV10 with zero-point terms was off by 0.18 eV on average (8%), and missed our mark on the changes between like reactions (0.28 eV off, or about 100% of their mean size). On those molecules ωB97M-V (7%) and CCSD(T) (5%) met our marks. The highest step of one atom's removal didn't predict the measured activation energies of eight whole etches of Si and SiO₂, and missed our mark. Three of those, all by halogens or their atoms, had a stage for which no path to a stable product was found, and the other five were off by 0.8 eV on average (about 80%). RPBE has no dispersion term, so can put a state that dispersion binds, as it does a large adsorbed molecule, far too high. The methods' agreement is therefore also counted without it. A value “on a cluster” is a hybrid's on the slab, corrected to the named method on a cluster that is cut from it, and so isn't independent of that hybrid's."], "members": [{"member": "0", "note": "Its own record lists a doubt.", "r²SCAN+rVV10": 1.46, "CCSD(T) on a cluster": 1.74, "HSE06-D3(BJ)": 1.55, "rev-vdW-DF2": 1.4, "RPBE": 1.48, "ωB97M-V": 1.61}, {"member": "1", "note": "Its own record lists a doubt.", "r²SCAN+rVV10": 1.48, "CCSD(T) on a cluster": 1.81, "HSE06-D3(BJ)": 1.59, "rev-vdW-DF2": 1.42, "RPBE": 1.46, "ωB97M-V": 1.67}, {"member": "2", "note": "Its own record lists a doubt.", "r²SCAN+rVV10": 1.64, "CCSD(T) on a cluster": 2.03, "HSE06-D3(BJ)": 1.84, "rev-vdW-DF2": 1.63, "RPBE": 1.69, "ωB97M-V": 1.88}], "agreement": {"margin": 0.03, "all methods but CCSD(T) on a cluster and RPBE": {"on_each_member's_sign": {"agree": 3, "disagree": 0}, "on_each_pair's_order": {"agree": 2, "disagree": 0, "too_close_to_tell": 1}}, "all methods": {"on_each_member's_sign": {"agree": 3, "disagree": 0}, "on_each_pair's_order": {"agree": 2, "disagree": 0, "too_close_to_tell": 1}}, "HSE06-D3(BJ) against r²SCAN+rVV10": {"on_each_member's_sign": {"agree": 3, "disagree": 0}, "on_each_pair's_order": {"agree": 2, "disagree": 0, "too_close_to_tell": 1}, "mean_difference": 0.133, "mean_absolute_difference_as_percent_of_the_mean_size": 8.7, "mean_absolute_difference_in_changes_between_members_as_percent_of_their_mean_size": 61.1}, "rev-vdW-DF2 against r²SCAN+rVV10": {"on_each_member's_sign": {"agree": 3, "disagree": 0}, "on_each_pair's_order": {"agree": 2, "disagree": 0, "too_close_to_tell": 1}, "mean_difference": -0.0433, "mean_absolute_difference_as_percent_of_the_mean_size": 2.8, "mean_absolute_difference_in_changes_between_members_as_percent_of_their_mean_size": 27.8}, "ωB97M-V against r²SCAN+rVV10": {"on_each_member's_sign": {"agree": 3, "disagree": 0}, "on_each_pair's_order": {"agree": 2, "disagree": 0, "too_close_to_tell": 1}, "mean_difference": 0.193, "mean_absolute_difference_as_percent_of_the_mean_size": 12.7, "mean_absolute_difference_in_changes_between_members_as_percent_of_their_mean_size": 50.0}, "CCSD(T) on a cluster against r²SCAN+rVV10": {"on_each_member's_sign": {"agree": 3, "disagree": 0}, "on_each_pair's_order": {"agree": 2, "disagree": 0, "too_close_to_tell": 1}, "mean_difference": 0.333, "mean_absolute_difference_as_percent_of_the_mean_size": 21.8, "mean_absolute_difference_in_changes_between_members_as_percent_of_their_mean_size": 61.1}, "RPBE against r²SCAN+rVV10": {"on_each_member's_sign": {"agree": 3, "disagree": 0}, "on_each_pair's_order": {"agree": 2, "disagree": 0, "too_close_to_tell": 1}, "mean_difference": 0.0167, "mean_absolute_difference_as_percent_of_the_mean_size": 2.0, "mean_absolute_difference_in_changes_between_members_as_percent_of_their_mean_size": 38.9}}}, {"quantity": "the saddle's energy from the gas, in eV", "methods_and_checks": ["Plane-wave PAW DFT on slabs in the DFT code, with no zero-point terms. A learned potential proposed the structures, r²SCAN+rVV10 converged them, and any other method is a single point on those. Where 17 saddles from the same search were set against experiments, mostly for small molecules on silicon and metals, r²SCAN+rVV10's energy from the gas was off by 0.38 eV on average (70% of their mean size), and too low in 16. Against seven measured activation energies of eliminations from silanes, halodisilanes and germanes in the gas, r²SCAN+rVV10 with zero-point terms was off by 0.18 eV on average (8%), and missed our mark on the changes between like reactions (0.28 eV off, or about 100% of their mean size). On those molecules ωB97M-V (7%) and CCSD(T) (5%) met our marks. The highest step of one atom's removal didn't predict the measured activation energies of eight whole etches of Si and SiO₂, and missed our mark. Three of those, all by halogens or their atoms, had a stage for which no path to a stable product was found, and the other five were off by 0.8 eV on average (about 80%). RPBE has no dispersion term, so can put a state that dispersion binds, as it does a large adsorbed molecule, far too high. The methods' agreement is therefore also counted without it. A value “on a cluster” is a hybrid's on the slab, corrected to the named method on a cluster that is cut from it, and so isn't independent of that hybrid's."], "members": [{"member": "0", "note": "Its own record lists a doubt.", "r²SCAN+rVV10": 1.08, "CCSD(T) on a cluster": 1.39, "HSE06-D3(BJ)": 1.22, "rev-vdW-DF2": 1.06, "RPBE": 1.42, "ωB97M-V": 1.23}, {"member": "1", "note": "Its own record lists a doubt.", "r²SCAN+rVV10": 1.1, "CCSD(T) on a cluster": 1.47, "HSE06-D3(BJ)": 1.27, "rev-vdW-DF2": 1.1, "RPBE": 1.4, "ωB97M-V": 1.31}, {"member": "2", "note": "Its own record lists a doubt.", "r²SCAN+rVV10": 1.24, "CCSD(T) on a cluster": 1.65, "HSE06-D3(BJ)": 1.5, "rev-vdW-DF2": 1.26, "RPBE": 1.63, "ωB97M-V": 1.49}], "agreement": {"margin": 0.03, "all methods but CCSD(T) on a cluster and RPBE": {"on_each_member's_sign": {"agree": 3, "disagree": 0}, "on_each_pair's_order": {"agree": 2, "disagree": 0, "too_close_to_tell": 1}}, "all methods": {"on_each_member's_sign": {"agree": 3, "disagree": 0}, "on_each_pair's_order": {"agree": 2, "disagree": 0, "too_close_to_tell": 1}}, "HSE06-D3(BJ) against r²SCAN+rVV10": {"on_each_member's_sign": {"agree": 3, "disagree": 0}, "on_each_pair's_order": {"agree": 2, "disagree": 0, "too_close_to_tell": 1}, "mean_difference": 0.19, "mean_absolute_difference_as_percent_of_the_mean_size": 16.7, "mean_absolute_difference_in_changes_between_members_as_percent_of_their_mean_size": 75.0}, "rev-vdW-DF2 against r²SCAN+rVV10": {"on_each_member's_sign": {"agree": 3, "disagree": 0}, "on_each_pair's_order": {"agree": 2, "disagree": 0, "too_close_to_tell": 1}, "mean_difference": 0.0, "mean_absolute_difference_as_percent_of_the_mean_size": 1.2, "mean_absolute_difference_in_changes_between_members_as_percent_of_their_mean_size": 25.0}, "ωB97M-V against r²SCAN+rVV10": {"on_each_member's_sign": {"agree": 3, "disagree": 0}, "on_each_pair's_order": {"agree": 2, "disagree": 0, "too_close_to_tell": 1}, "mean_difference": 0.203, "mean_absolute_difference_as_percent_of_the_mean_size": 17.8, "mean_absolute_difference_in_changes_between_members_as_percent_of_their_mean_size": 62.5}, "CCSD(T) on a cluster against r²SCAN+rVV10": {"on_each_member's_sign": {"agree": 3, "disagree": 0}, "on_each_pair's_order": {"agree": 2, "disagree": 0, "too_close_to_tell": 1}, "mean_difference": 0.363, "mean_absolute_difference_as_percent_of_the_mean_size": 31.9, "mean_absolute_difference_in_changes_between_members_as_percent_of_their_mean_size": 62.5}, "RPBE against r²SCAN+rVV10": {"on_each_member's_sign": {"agree": 3, "disagree": 0}, "on_each_pair's_order": {"agree": 2, "disagree": 0, "too_close_to_tell": 1}, "mean_difference": 0.343, "mean_absolute_difference_as_percent_of_the_mean_size": 30.1, "mean_absolute_difference_in_changes_between_members_as_percent_of_their_mean_size": 56.3}}}, {"quantity": "the adsorption energy, in eV", "methods_and_checks": ["Plane-wave PAW DFT on slabs in the DFT code, with no zero-point terms. A learned potential proposed the structures, r²SCAN+rVV10 converged them, and any other method is a single point on those. Where 17 saddles from the same search were set against experiments, mostly for small molecules on silicon and metals, r²SCAN+rVV10's energy from the gas was off by 0.38 eV on average (70% of their mean size), and too low in 16. Against seven measured activation energies of eliminations from silanes, halodisilanes and germanes in the gas, r²SCAN+rVV10 with zero-point terms was off by 0.18 eV on average (8%), and missed our mark on the changes between like reactions (0.28 eV off, or about 100% of their mean size). On those molecules ωB97M-V (7%) and CCSD(T) (5%) met our marks. The highest step of one atom's removal didn't predict the measured activation energies of eight whole etches of Si and SiO₂, and missed our mark. Three of those, all by halogens or their atoms, had a stage for which no path to a stable product was found, and the other five were off by 0.8 eV on average (about 80%). RPBE has no dispersion term, so can put a state that dispersion binds, as it does a large adsorbed molecule, far too high. The methods' agreement is therefore also counted without it. A value “on a cluster” is a hybrid's on the slab, corrected to the named method on a cluster that is cut from it, and so isn't independent of that hybrid's."], "members": [{"member": "0", "note": "Its own record lists a doubt.", "r²SCAN+rVV10": -0.39, "CCSD(T) on a cluster": -0.35, "HSE06-D3(BJ)": -0.33, "rev-vdW-DF2": -0.34, "RPBE": -0.07, "ωB97M-V": -0.38}, {"member": "1", "note": "Its own record lists a doubt.", "r²SCAN+rVV10": -0.37, "CCSD(T) on a cluster": -0.34, "HSE06-D3(BJ)": -0.31, "RPBE": -0.06, "ωB97M-V": -0.36}, {"member": "2", "note": "Its own record lists a doubt.", "r²SCAN+rVV10": -0.4, "CCSD(T) on a cluster": -0.38, "HSE06-D3(BJ)": -0.35, "rev-vdW-DF2": -0.37, "RPBE": -0.06, "ωB97M-V": -0.39}]}, {"quantity": "the reaction energy, in eV", "methods_and_checks": ["Plane-wave PAW DFT on slabs in the DFT code, with no zero-point terms. A learned potential proposed the structures, r²SCAN+rVV10 converged them, and any other method is a single point on those. Where 17 saddles from the same search were set against experiments, mostly for small molecules on silicon and metals, r²SCAN+rVV10's energy from the gas was off by 0.38 eV on average (70% of their mean size), and too low in 16. Against seven measured activation energies of eliminations from silanes, halodisilanes and germanes in the gas, r²SCAN+rVV10 with zero-point terms was off by 0.18 eV on average (8%), and missed our mark on the changes between like reactions (0.28 eV off, or about 100% of their mean size). On those molecules ωB97M-V (7%) and CCSD(T) (5%) met our marks. The highest step of one atom's removal didn't predict the measured activation energies of eight whole etches of Si and SiO₂, and missed our mark. Three of those, all by halogens or their atoms, had a stage for which no path to a stable product was found, and the other five were off by 0.8 eV on average (about 80%). RPBE has no dispersion term, so can put a state that dispersion binds, as it does a large adsorbed molecule, far too high. The methods' agreement is therefore also counted without it. A value “on a cluster” is a hybrid's on the slab, corrected to the named method on a cluster that is cut from it, and so isn't independent of that hybrid's."], "members": [{"member": "0", "note": "Its own record lists a doubt.", "r²SCAN+rVV10": -1.59, "CCSD(T) on a cluster": -1.57, "HSE06-D3(BJ)": -1.38, "rev-vdW-DF2": -1.43, "RPBE": -0.97, "ωB97M-V": -1.64}, {"member": "1", "note": "Its own record lists a doubt.", "r²SCAN+rVV10": -1.93, "CCSD(T) on a cluster": -1.95, "HSE06-D3(BJ)": -1.73, "rev-vdW-DF2": -1.74, "RPBE": -1.31, "ωB97M-V": -1.99}, {"member": "2", "note": "Its own record lists a doubt.", "r²SCAN+rVV10": -1.99, "CCSD(T) on a cluster": -2.03, "HSE06-D3(BJ)": -1.78, "rev-vdW-DF2": -1.81, "RPBE": -1.43, "ωB97M-V": -2.02}], "agreement": {"margin": 0.03, "all methods but CCSD(T) on a cluster and RPBE": {"on_each_member's_sign": {"agree": 3, "disagree": 0}, "on_each_pair's_order": {"agree": 2, "disagree": 0, "too_close_to_tell": 1}}, "all methods": {"on_each_member's_sign": {"agree": 3, "disagree": 0}, "on_each_pair's_order": {"agree": 2, "disagree": 0, "too_close_to_tell": 1}}, "HSE06-D3(BJ) against r²SCAN+rVV10": {"on_each_member's_sign": {"agree": 3, "disagree": 0}, "on_each_pair's_order": {"agree": 3, "disagree": 0}, "mean_difference": 0.207, "mean_absolute_difference_as_percent_of_the_mean_size": 11.3, "mean_absolute_difference_in_changes_between_members_as_percent_of_their_mean_size": 2.5}, "rev-vdW-DF2 against r²SCAN+rVV10": {"on_each_member's_sign": {"agree": 3, "disagree": 0}, "on_each_pair's_order": {"agree": 3, "disagree": 0}, "mean_difference": 0.177, "mean_absolute_difference_as_percent_of_the_mean_size": 9.6, "mean_absolute_difference_in_changes_between_members_as_percent_of_their_mean_size": 7.5}, "ωB97M-V against r²SCAN+rVV10": {"on_each_member's_sign": {"agree": 3, "disagree": 0}, "on_each_pair's_order": {"agree": 2, "disagree": 0, "too_close_to_tell": 1}, "mean_difference": -0.0467, "mean_absolute_difference_as_percent_of_the_mean_size": 2.5, "mean_absolute_difference_in_changes_between_members_as_percent_of_their_mean_size": 7.5}, "CCSD(T) on a cluster against r²SCAN+rVV10": {"on_each_member's_sign": {"agree": 3, "disagree": 0}, "on_each_pair's_order": {"agree": 3, "disagree": 0}, "mean_difference": -0.0133, "mean_absolute_difference_as_percent_of_the_mean_size": 1.5, "mean_absolute_difference_in_changes_between_members_as_percent_of_their_mean_size": 15.0}, "RPBE against r²SCAN+rVV10": {"on_each_member's_sign": {"agree": 3, "disagree": 0}, "on_each_pair's_order": {"agree": 3, "disagree": 0}, "mean_difference": 0.6, "mean_absolute_difference_as_percent_of_the_mean_size": 32.7, "mean_absolute_difference_in_changes_between_members_as_percent_of_their_mean_size": 15.0}}}]}